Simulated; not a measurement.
{"formula": "NaEuAsS4", "space_group": "Ama2", "property": "a calculation that gave no result", "of": {"calculation": "magnetocrystalline anisotropy", "settings": {"functional": "r2SCAN", "self-consistent": true}}, "method": {"name": "magnetocrystalline anisotropy, for the crystal as relaxed in r²SCAN", "program": "dft"}, "notes": ["The remaining notes are on the crystal's structure and ground state.", "r²SCAN can make the volume of a compound of divalent Eu 5% too small.", "r²SCAN puts europium's filled 4f states too high, so the real gap may be much wider than r²SCAN's.", "r²SCAN can choose the wrong magnetic order, or give one to a crystal that really has none."], "structure": {"cell": {"a": 9.979, "b": 9.964, "c": 6.784}, "sites": [["Na", "4b", 0.25, 0.1871, 0], ["Eu", "4a", 0, 0, 0.449], ["As", "4b", 0.25, 0.2836, 0.4741], ["S", "4b", 0.25, 0.0892, 0.6277], ["S", "4b", 0.25, 0.4353, 0.7102], ["S", "8c", 0.0688, 0.2847, 0.2927]], "relaxed_in": "r²SCAN", "starting_structure": "a measured one from the Crystallography Open Database"}, "ground_state": {"method": "r²SCAN", "program": "dft", "energy_above_hull_meV_per_atom": 14, "magnetic_order": "antiferromagnetic"}, "notes_on_the_results": {"notes": ["The anisotropy is not settled, since the spins' response to spin–orbit coupling comes out unstable. An unstable response may be the method's fault, or the calculated collinear order may be no minimum."]}, "run_times": {"this_calculation": ["r²SCAN single point with force-theorem magnetic anisotropy, stopped by an error, 3 runs (28 atoms, 36 k-points, spin-polarised): 4.2 to 7.3 min each on 16 vCPUs (AMD EPYC), summing to 16 min."]}}